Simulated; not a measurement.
{"formula": "HfNbCu2Si4", "space_group": "P4mm", "property": "Bader charges", "method": {"name": "r²SCAN, with Bader's analysis of the density", "program": "our DFT code", "known_error": "In our tests on over 100 crystals, our DFT code's and VASP's mean charges of an element differed by 0.01 e in the median, and by about 0.3 e at most, in perchlorates, where our DFT code's match a calculation with all the electrons."}, "notes": ["Sites are numbered by element in the order of the structure's list, and are given only where an element's atoms differ by 0.05 e or more.", "A Bader charge is not an oxidation state: in a salt it's usually smaller, and in an alloy it also counts how the atoms share the space.", "Our own script averages the atoms' charges, and gives any maximum of the density on a bond between two like atoms of a non-metal or metalloid to those atoms.", "Electrons between the atoms, as in an electride, count as an atom's unless the density has a maximum there.", "The values leave out spin–orbit coupling."], "values": {"mean_charges_e": {"Hf": 1.49, "Nb": 1.02, "Cu": -0.24, "Si": -0.51}, "charges_of_unlike_sites_e": {"Si1": -0.43, "Si2": -0.67, "Si3": -0.47}, "mean_basin_volumes_Å3": {"Hf": 13.3, "Nb": 14.1, "Cu": 11.9, "Si": 16.2}}, "structure": {"cell": {"a": 3.613, "c": 8.885}, "sites": [["Hf", "1a", 0, 0, 0], ["Nb", "1b", 0.5, 0.5, 0.4612], ["Cu", "2c", 0.5, 0, 0.7287], ["Si", "1a", 0, 0, 0.5516], ["Si", "1b", 0.5, 0.5, 0.9046], ["Si", "2c", 0.5, 0, 0.2369]], "relaxed_in": "r²SCAN", "starting_structure": "a calculated one from the Open Quantum Materials Database"}, "ground_state": {"method": "r²SCAN", "program": "our DFT code", "energy_above_hull_meV_per_atom": 4, "magnetic_order": "none"}, "run_times": {"this_property": ["Our DFT code, r²SCAN single point with Bader charges (8 atoms, 768 k-points): 39 s on 4 vCPUs (AMD EPYC)."]}}